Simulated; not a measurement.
{"material": "amorphous SiO₂/largely crystalline HfO₂ with an oxide layer of 75% Mg and 25% Ta", "family": "dipole layers between amorphous silica and largely crystalline hafnia", "design": {"dopant": "Mg", "codopant": "Ta", "share": 25}, "added_cations_1e14_per_cm2": {"Mg": 5.44, "Ta": 1.81}, "method": "Learned potentials made this structure. NEP89 quenched the two films, and PET-MAD relaxed them, and then, with every mass set to 25 u, melted the middle of the stack at 5000 K, held it at 3200 K for 4.5 ps, cooled it to 1400 K in 9 ps and then to 100 K, and relaxed it. r²SCAN at 500 eV (PAW, Γ point, dipole correction) then relaxed it for up to 12 steps, towards 0.12 eV/Å. Atoms tagged 0 stayed where the potentials put them, and those tagged 2 moved as one body. The undoped stacks' and crystalline oxides' values were calculated beforehand in the DFT code, with the same PAW files. A threshold shift is the vacuum step of a blank, which is the same stack with a layer of HfO₂, less this stack's.", "check_against_measurements": "This method missed its check: for six elements, differences between mean shifts were 0.32 V off, where 0.25 was allowed and predicting no change gives 0.44. That supports a large change's direction, and not its size. The other quantities are unchecked.", "limits": "There is no silicon channel, gate metal or fixed charge, and the layer was put at the interface by hand. The potentials have no explicit long-range electrostatics. PET-MAD's energies favour large dipoles more than r²SCAN's do, so it probably exaggerates differences between layers. The slab's free faces can set its gap. The melt's height is fixed by an assumed volume for each oxide, which the added thickness mostly repeats.", "note": "This is one small glass. Its step scatters from glass to glass by 0.6 to 1.2 V, depending on the layer, so only the mean of many is a prediction. A state's shares are as the DFT code divides it among the atoms, and another division would give other shares.", "zero_of_the_shifts": "The blank only adds HfO₂ to HfO₂, which should shift nothing, yet its vacuum step lies 0.26 ± 0.05 V from that of the stack with no layer, for an unknown cause. So the zero of these shifts is unsure by about that much, and those from the blank were mostly more negative than the measured ones.", "threshold_shift_of_all_cells_V": {"mean": -0.267, "standard_error": 0.081, "cells": 128, "mean_from_the_stack_with_no_layer": -0.003}, "r2SCAN": {"vacuum_step_hafnia_less_silica_eV": -2.877, "slab_gap_eV": 2.921, "highest_filled_state_shares": {"Si": 0.05, "O": 0.94, "Hf": 0.0, "Mg": 0.01, "Ta": 0.0}, "lowest_empty_state_shares": {"Si": 0.0, "O": 0.47, "Hf": 0.53, "Mg": 0.0, "Ta": 0.0}, "threshold_shift_V": 1.337, "largest_force_left_eV_per_angstrom": 0.115, "dopants": {"Mg": {"effective_coordination_number": 4.3, "oxygen_bond_angstrom": 2.046, "share_of_its_oxygens_on_Si": 0.57, "share_of_its_oxygens_on_Hf": 0.65}, "Ta": {"effective_coordination_number": 4.94, "oxygen_bond_angstrom": 1.938, "share_of_its_oxygens_on_Si": 0.45, "share_of_its_oxygens_on_Hf": 0.36}}, "Si_O_Si_bridges": 39, "oxygens_on_one_Si": 18, "O_O_bonds": 0}, "structure_from_the_learned_potentials": {"cell_angstrom": [10.5, 10.5, 29.0], "elements": "Si O Si O O O O Si Si Si O Si Si O O O O O Si O O O Si Si O O Si O O Si Si O Si O O O O O Si O O Si O O O O O Si Si O O O O Si Si O O O O O O Si Si O O O O Si O Si O O O Hf Hf O Hf Hf O Hf Hf O O O O O O O O O Hf Hf Hf O O O O O O O Hf Hf Hf Hf O O O O Hf O O O Hf O O Hf O O O O O Hf O O O O O Hf O O O O Hf O Hf Hf Hf Hf O O O O O Hf O Mg Mg Mg Ta O O O O O O Mg Mg O Mg O O O Ta", "tags": "1111100100001101100111010101011000010011100001010010110000011100101110112221112112112111112221111212111212121111121222121121221211121111121112211111111111111111111", "positions_angstrom": [[7.151, 5.448, 9.886], [10.36, 8.233, 13.742], [1.894, 4.315, 10.719], [2.41, 3.046, 11.611], [7.335, 0.32, 10.125], [4.228, 0.771, 6.154], [3.615, 0.023, 8.509], [10.136, 6.248, 10.273], [8.544, 1.323, 6.27], [1.654, 8.799, 6.774], [7.317, 7.693, 6.251], [6.32, 3.353, 6.306], [3.371, 10.052, 15.565], [7.124, 3.769, 9.934], [10.498, 6.438, 8.696], [7.132, 3.624, 13.224], [8.684, 5.602, 10.432], [3.289, 8.769, 6.605], [4.272, 9.977, 7.124], [5.886, 9.308, 11.864], [0.895, 10.486, 12.272], [8.442, 6.922, 13.04], [1.027, 1.058, 5.986], [5.733, 3.324, 9.217], [3.034, 5.487, 8.171], [4.647, 2.476, 10.059], [7.544, 6.204, 6.894], [10.124, 7.668, 11.084], [8.376, 9.32, 8.134], [3.825, 2.254, 11.456], [6.146, 2.312, 13.362], [3.107, 3.1, 7.28], [0.102, 6.146, 7.116], [7.594, 2.522, 5.722], [7.888, 10.376, 5.854], [10.058, 2.142, 11.52], [9.104, 5.886, 6.587], [1.35, 9.315, 8.316], [0.589, 4.837, 14.538], [9.864, 0.016, 9.944], [0.624, 5.241, 11.084], [2.081, 4.222, 7.816], [1.308, 1.248, 7.591], [0.946, 4.78, 6.808], [2.177, 1.953, 5.207], [1.667, 5.491, 13.618], [8.712, 1.345, 7.915], [7.122, 10.231, 11.647], [7.343, 9.203, 6.854], [6.665, 4.953, 6.314], [0.138, 6.094, 15.562], [1.139, 9.95, 5.727], [7.017, 1.108, 12.627], [3.957, 5.902, 9.417], [8.544, 0.18, 9.038], [5.803, 9.532, 7.246], [6.145, 2.661, 7.785], [0.892, 7.412, 6.466], [7.179, 6.339, 8.473], [4.784, 2.766, 12.656], [1.509, 3.725, 9.244], [0.286, 0.866, 10.979], [2.012, 0.276, 8.702], [4.918, 3.121, 5.469], [3.208, 5.268, 10.728], [10.025, 1.533, 5.625], [1.665, 0.957, 10.092], [9.396, 8.155, 12.456], [5.237, 4.886, 9.097], [3.613, 2.255, 5.98], [4.374, 7.374, 9.709], [8.5, 9.494, 12.202], [2.1, 9.604, 21.944], [9.106, 7.932, 23.074], [0.367, 5.496, 21.466], [0.317, 6.593, 19.462], [9.098, 2.638, 20.875], [9.485, 2.809, 15.905], [9.115, 4.506, 21.971], [3.897, 5.226, 17.467], [5.633, 7.632, 19.285], [7.357, 6.688, 23.202], [3.858, 3.62, 20.383], [7.304, 1.079, 20.706], [5.604, 1.54, 22.648], [1.489, 9.515, 18.934], [7.139, 8.931, 19.479], [3.53, 0.589, 14.312], [8.874, 1.495, 14.65], [9.026, 1.751, 18.951], [3.847, 0.205, 22.481], [7.348, 0.204, 22.492], [5.603, 7.941, 23.067], [4.103, 8.897, 19.148], [3.828, 1.087, 20.687], [2.242, 6.877, 17.576], [4.332, 6.197, 15.869], [3.858, 9.127, 23.784], [7.569, 3.439, 16.378], [9.107, 1.536, 22.664], [0.284, 0.594, 18.692], [6.962, 5.685, 13.115], [2.171, 2.5, 16.924], [3.867, 5.499, 21.464], [7.341, 8.684, 15.235], [2.106, 1.54, 22.646], [3.984, 6.204, 19.434], [2.095, 7.034, 21.267], [7.57, 5.325, 17.313], [2.01, 4.352, 17.832], [1.056, 3.574, 15.546], [3.995, 3.247, 16.559], [2.131, 2.616, 20.859], [5.617, 4.513, 21.961], [9.079, 6.982, 17.456], [0.346, 0.202, 22.491], [5.597, 7.033, 21.262], [3.856, 6.686, 23.205], [9.676, 4.08, 14.158], [0.352, 9.122, 23.792], [9.313, 9.669, 18.6], [7.537, 0.364, 18.785], [7.346, 9.125, 23.793], [2.198, 9.161, 14.859], [2.116, 4.51, 21.963], [0.357, 6.682, 23.211], [7.351, 3.594, 20.428], [7.372, 5.497, 21.464], [0.354, 3.647, 20.409], [5.961, 1.786, 14.878], [3.156, 0.506, 16.876], [5.605, 9.605, 21.932], [5.894, 2.472, 16.858], [5.793, 4.43, 17.859], [0.458, 5.731, 17.54], [8.937, 7.766, 19.276], [5.581, 2.563, 20.804], [2.102, 7.936, 23.073], [5.62, 1.622, 18.785], [2.078, 1.82, 18.862], [0.35, 1.102, 20.686], [9.109, 7.029, 21.266], [9.1, 9.6, 21.947], [2.34, 7.806, 19.29], [6.126, 7.104, 17.43], [4.834, 7.765, 11.547], [7.415, 0.199, 15.025], [8.934, 2.595, 12.94], [2.619, 10.092, 12.89], [0.311, 1.503, 16.877], [9.478, 4.383, 17.541], [5.528, 6.96, 13.639], [4.667, 9.09, 15.801], [7.457, 6.219, 19.465], [7.099, 0.714, 16.921], [8.994, 7.395, 15.114], [1.694, 7.426, 13.889], [7.317, 6.022, 15.381], [3.644, 0.347, 18.848], [6.348, 6.025, 11.229], [3.608, 0.664, 11.704], [3.02, 8.347, 12.484], [5.772, 7.552, 15.471]]}, "structure_after_r2SCAN": {"cell_angstrom": [10.5, 10.5, 29.0], "elements": "Si O Si O O O O Si Si Si O Si Si O O O O O Si O O O Si Si O O Si O O Si Si O Si O O O O O Si O O Si O O O O O Si Si O O O O Si Si O O O O O O Si Si O O O O Si O Si O O O Hf Hf O Hf Hf O Hf Hf O O O O O O O O O Hf Hf Hf O O O O O O O Hf Hf Hf Hf O O O O Hf O O O Hf O O Hf O O O O O Hf O O O O O Hf O O O O Hf O Hf Hf Hf Hf O O O O O Hf O Mg Mg Mg Ta O O O O O O Mg Mg O Mg O O O Ta", "tags": "1111100100001101100111010101011000010011100001010010110000011100101110112221112112112111112221111212111212121111121222121121221211121111121112211111111111111111111", "positions_angstrom": [[7.158, 5.47, 9.876], [10.534, 8.324, 13.663], [1.915, 4.333, 10.721], [2.472, 3.08, 11.625], [7.342, 0.343, 10.124], [4.228, 0.771, 6.154], [3.615, 0.023, 8.509], [10.156, 6.259, 10.269], [8.544, 1.323, 6.27], [1.654, 8.799, 6.774], [7.317, 7.693, 6.251], [6.32, 3.353, 6.306], [3.564, 10.17, 15.479], [7.154, 3.793, 9.922], [10.498, 6.438, 8.696], [7.266, 3.685, 13.16], [8.678, 5.662, 10.484], [3.289, 8.769, 6.605], [4.272, 9.977, 7.124], [5.957, 9.338, 11.886], [0.912, 10.584, 12.283], [8.612, 6.992, 12.994], [1.027, 1.058, 5.986], [5.758, 3.348, 9.206], [3.034, 5.487, 8.171], [4.677, 2.5, 10.047], [7.544, 6.204, 6.894], [10.218, 7.71, 11.024], [8.376, 9.32, 8.134], [3.888, 2.298, 11.452], [6.269, 2.38, 13.31], [3.107, 3.1, 7.28], [0.102, 6.146, 7.116], [7.594, 2.522, 5.722], [7.888, 10.376, 5.854], [10.144, 2.25, 11.438], [9.104, 5.886, 6.587], [1.35, 9.315, 8.316], [0.837, 4.919, 14.407], [9.868, 0.055, 9.954], [0.615, 5.227, 11.082], [2.081, 4.222, 7.816], [1.308, 1.248, 7.591], [0.946, 4.78, 6.808], [2.177, 1.953, 5.207], [1.894, 5.571, 13.463], [8.712, 1.345, 7.915], [7.191, 10.256, 11.646], [7.343, 9.203, 6.854], [6.665, 4.953, 6.314], [0.448, 6.197, 15.441], [1.139, 9.95, 5.727], [7.115, 1.13, 12.632], [3.963, 5.923, 9.399], [8.544, 0.18, 9.038], [5.803, 9.532, 7.246], [6.145, 2.661, 7.785], [0.892, 7.412, 6.466], [7.179, 6.339, 8.473], [4.891, 2.811, 12.624], [1.533, 3.725, 9.254], [0.313, 0.92, 10.953], [2.012, 0.276, 8.702], [4.918, 3.121, 5.469], [3.212, 5.305, 10.714], [10.025, 1.533, 5.625], [1.699, 0.962, 10.092], [9.536, 8.232, 12.399], [5.252, 4.906, 9.112], [3.613, 2.255, 5.98], [4.389, 7.398, 9.665], [8.59, 9.544, 12.182], [2.423, 9.745, 21.833], [9.429, 8.074, 22.963], [0.69, 5.637, 21.354], [0.622, 6.732, 19.349], [9.42, 2.772, 20.764], [9.755, 2.91, 15.808], [9.438, 4.648, 21.86], [4.174, 5.333, 17.384], [5.944, 7.768, 19.173], [7.68, 6.829, 23.091], [4.179, 3.758, 20.277], [7.644, 1.215, 20.607], [5.927, 1.682, 22.537], [1.848, 9.683, 18.864], [7.45, 9.065, 19.365], [3.538, 0.766, 14.267], [9.094, 1.611, 14.574], [9.346, 1.89, 18.84], [4.17, 0.346, 22.37], [7.671, 0.346, 22.381], [5.926, 8.082, 22.956], [4.414, 9.019, 19.057], [4.135, 1.215, 20.574], [2.522, 7.01, 17.476], [4.584, 6.334, 15.821], [4.182, 9.268, 23.673], [7.849, 3.545, 16.308], [9.43, 1.678, 22.553], [0.6, 0.732, 18.578], [7.132, 5.761, 13.023], [2.461, 2.617, 16.766], [4.19, 5.641, 21.353], [7.594, 8.786, 15.154], [2.429, 1.682, 22.535], [4.283, 6.337, 19.334], [2.418, 7.175, 21.156], [7.844, 5.444, 17.207], [2.268, 4.467, 17.688], [1.332, 3.654, 15.388], [4.286, 3.375, 16.484], [2.45, 2.754, 20.74], [5.94, 4.654, 21.85], [9.367, 7.121, 17.33], [0.669, 0.344, 22.38], [5.92, 7.174, 21.15], [4.179, 6.827, 23.094], [9.892, 4.193, 14.085], [0.675, 9.264, 23.681], [9.646, 9.797, 18.522], [7.857, 0.492, 18.681], [7.669, 9.267, 23.682], [2.391, 9.22, 14.852], [2.439, 4.652, 21.852], [0.68, 6.823, 23.1], [7.675, 3.734, 20.329], [7.695, 5.638, 21.353], [0.676, 3.794, 20.302], [6.125, 1.893, 14.844], [3.432, 0.61, 16.812], [5.928, 9.747, 21.821], [6.178, 2.593, 16.788], [6.077, 4.564, 17.776], [0.751, 5.859, 17.417], [9.245, 7.894, 19.15], [5.907, 2.698, 20.689], [2.426, 8.077, 22.962], [5.974, 1.773, 18.72], [2.374, 1.983, 18.745], [0.668, 1.242, 20.581], [9.432, 7.171, 21.155], [9.423, 9.741, 21.836], [2.646, 7.935, 19.177], [6.42, 7.25, 17.33], [4.878, 7.831, 11.474], [7.637, 0.302, 14.912], [9.084, 2.731, 12.881], [2.647, 10.18, 12.866], [0.603, 1.613, 16.764], [9.771, 4.518, 17.42], [5.735, 7.043, 13.596], [4.913, 9.25, 15.614], [7.769, 6.353, 19.36], [7.387, 0.815, 16.829], [9.221, 7.478, 15.032], [1.861, 7.491, 13.829], [7.548, 6.112, 15.303], [3.866, 0.433, 18.764], [6.359, 6.074, 11.21], [3.674, 0.704, 11.684], [3.093, 8.45, 12.434], [6.016, 7.689, 15.374]]}, "run_times": ["melt and quench of 2 cells with the learned potential PET-MAD, 64 runs (163 atoms): 2,509 to 5,820 s each on 4 vCPUs (AMD EPYC, Intel Xeon).", "r²SCAN relaxation, 128 runs (163 atoms): 96 to 949 s each on 16 vCPUs (AMD EPYC, Intel Xeon).", "HSE06 single point, 4 runs (163 atoms): 372 to 1,101 s each on 16 vCPUs (AMD EPYC, Intel Xeon)."]}